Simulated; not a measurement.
{"formula": "PtIn7GeO8", "space_group": "F-43m", "property": "electric field gradients and quadrupole couplings", "method": {"name": "r²SCAN", "program": "dft", "known_error": "In our tests on 74 crystals, 83 quadrupole couplings of various elements lay typically 10% from the measured ones, and within 25% four times in five, though small ones can be far off."}, "notes": ["The gradients are for atoms at rest. Vzz is the tensor's principal value of largest size. A coupling is the size of eQVzz/h, for the isotope's tabulated quadrupole moment Q (Stone, IAEA, INDC(NDS)-0833, 2021). A site's number counts its element's sites in the structure's order.", "Spin–orbit coupling is left out, which can move the gradients at and beside Pt and In. In our tests it moved some heavy elements' by next to nothing, and Bi's in Bi₂Se₃ by over half."], "caution": "Some of these results are doubtful; see the notes after them.", "values": {"sites": {"Pt": {"Vzz_1e21_V_per_m2": 0.0}, "In1": {"Vzz_1e21_V_per_m2": 0.0}, "In2": {"Vzz_1e21_V_per_m2": -19.0, "asymmetry": 0.64, "Vzz_axis": "along ⟨100⟩", "isotope": "115In", "quadrupole_coupling_size_MHz": 355, "highest_NQR_line_MHz": 57.1}, "Ge": {"Vzz_1e21_V_per_m2": 0.0}, "O1": {"Vzz_1e21_V_per_m2": 1.66, "asymmetry": 0.0, "isotope": "17O", "quadrupole_coupling_size_MHz": 1.03, "highest_NQR_line_MHz": 0.309}, "O2": {"Vzz_1e21_V_per_m2": 7.71, "asymmetry": 0.0, "isotope": "17O", "quadrupole_coupling_size_MHz": 4.77, "highest_NQR_line_MHz": 1.43}}}, "structure": {"cell": {"a": 10.215}, "sites": [["Pt", "4a", 0, 0, 0], ["In", "4c", 0.25, 0.25, 0.25], ["In", "24f", 0.2543, 0, 0], ["Ge", "4d", 0.75, 0.75, 0.75], ["O", "16e", 0.3772, 0.3772, 0.3772], ["O", "16e", 0.65, 0.65, 0.65]], "relaxed_in": "r²SCAN", "starting_structure": "a guess, made by putting other elements into another crystal's structure, and relaxing or resizing it with learned potentials"}, "ground_state": {"method": "r²SCAN", "program": "dft", "energy_above_hull_meV_per_atom": 27, "magnetic_order": "none"}, "notes_on_the_results": {"notes": ["By Löwdin's projections, In2's p orbital along the axis of Vzz holds 0.62 electrons, and the two across it 0.39 each on average. These counts move charge from anions to cations, so they compare only between sites with like neighbours, and to about 0.03 electron. In our tests such counts followed large changes of a gradient, but not always those of about 10%.", "At O1 and O2, a coarser mesh of k-points may change the gradient by up to a quarter, or by 0.04 × 10²¹ V/m² where it is small.", "The remaining notes are on the crystal's structure and ground state.", "The ground state's Fermi level lies about 1.4 eV above a gap of about 0.7 eV, with 1 electron between them for every 17 atoms."]}, "run_times": {"this_property": ["r²SCAN single point with electric field gradients (17 atoms, 9×9×9 k-mesh): 15 s on 16 vCPUs (AMD EPYC).", "r²SCAN single point with electric field gradients (17 atoms, 7×7×7 k-mesh): 27 s on 4 vCPUs (AMD EPYC).", "r²SCAN single point (17 atoms, 7×7×7 k-mesh): 27 s on 4 vCPUs (AMD EPYC).", "Together these used 7.6 vCPU-minutes."]}}